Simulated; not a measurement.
{"formula": "Ac2NI2Cl", "space_group": "Ibam", "property": "orbital make-up of the electronic states", "method": {"name": "r²SCAN+rVV10, with Löwdin's projections of the states", "program": "our DFT code", "known_error": "In our tests on 61 crystals, our DFT code and VASP agreed within 0.05 eV on a centre and 1 point on a share nine times in ten, but another choice of orbitals often changes a share by 10 to 60% of itself, and typically moves a centre by 0.1 eV, or by 0.3 for an early metal's d and 0.7 for a metal's p."}, "notes": ["Our DFT code projects the states on free atoms' orbitals, made orthogonal by Löwdin's method, and our own script averages over energy, so counts and shares are approximate.", "A shell's centre is the mean energy of the middle 80% of its filled states, over all its element's atoms, and its marks are the means around their 10% and 90% points. Its count includes its share of the bonds, so a formally empty shell has one too.", "What a shell has below the lowest energy that is counted, as in the 2s bands of N, O and F, is left out, so its count can be short.", "Energies are from the valence-band top, and states are counted down to −12 eV. A shell may have gaps between its marks, so its centre is a mean and needn't be a level. Weight in a distant band can pull a mark far out, and the centre too.", "The shares of the highest filled and the lowest empty state are means over any states that are degenerate with them. Those within 0.3 eV can differ, since a flatter band nearby can outweigh that state.", "The rest of the states lies in shells that aren't named, such as most elements' outer s, or in no orbital, as between the atoms. Most metals' empty p shells aren't projected on, so their neighbours' counts and shares take in part of that weight.", "The d shell of Ac is wide enough to take in part of the neighbours' states, so its weight in the filled states can be too high.", "The f shell of Ac is empty in the free atom, so its count is mixed in from other states, and its weight in the filled states depends much on the projection.", "r²SCAN puts the empty f levels of Ac too low, so their share of the lowest empty states can be too high.", "These states are calculated without spin–orbit coupling, which would split I 5p.", "The remaining notes are on the crystal's structure and ground state.", "The gap of a halide in r²SCAN+rVV10 is typically 25 to 35% too narrow, by our tests.", "With spin–orbit coupling a gap in r²SCAN+rVV10 is usually too narrow, so it needn't be nearer the real one than the gap without."], "values": {"filled_shells": {"Ac 6d": {"electrons_per_atom": 1.5, "centre_eV": -2.31, "lower_mark_eV": -8.5, "upper_mark_eV": -0.4}, "Ac 5f": {"electrons_per_atom": 0.5, "centre_eV": -2.05, "lower_mark_eV": -8.9, "upper_mark_eV": -0.2}, "N 2p": {"electrons_per_atom": 3.8, "centre_eV": -0.53, "lower_mark_eV": -1.4, "upper_mark_eV": -0.2}, "I 5p": {"electrons_per_atom": 5.2, "centre_eV": -1.91, "lower_mark_eV": -3.0, "upper_mark_eV": -0.8}, "Cl 3p": {"electrons_per_atom": 5.2, "centre_eV": -3.76, "lower_mark_eV": -4.5, "upper_mark_eV": -2.2}}, "shares_within_0.3_eV_of_the_valence_band_top_percent": {"N 2p": 51, "I 5p": 28, "Ac 5f": 9, "Ac 6d": 8, "Cl 3p": 1, "the rest": 4}, "shares_within_0.3_eV_of_the_conduction_band_bottom_percent": {"Ac 6d": 72, "Ac 5f": 11, "I 5p": 2, "the rest": 14}, "shares_of_the_highest_filled_state_percent": {"N 2p": 49, "I 5p": 36, "Ac 5f": 7, "Ac 6d": 5, "Cl 3p": 1, "the rest": 2}, "shares_of_the_lowest_empty_state_percent": {"Ac 6d": 73, "Ac 5f": 11, "I 5p": 2, "the rest": 15}}, "structure": {"cell": {"a": 6.93, "b": 16.162, "c": 6.505}, "sites": [["Ac", "8j", 0.183, 0.0842, 0], ["N", "4a", 0, 0, 0.25], ["I", "8j", 0.2549, 0.8163, 0], ["Cl", "4b", 0.5, 0, 0.25]], "relaxed_in": "r²SCAN+rVV10", "starting_structure": "a calculated one from the Alexandria database"}, "ground_state": {"method": "r²SCAN+rVV10", "program": "our DFT code", "energy_above_hull_meV_per_atom": 0, "magnetic_order": "none"}, "run_times": {"this_property": ["Our DFT code, r²SCAN+rVV10 single point with density of states (12 atoms, 4×4×4 k-mesh, 9×9×9 k-mesh for the density of states): 43 s on 16 vCPUs (AMD EPYC)."]}}